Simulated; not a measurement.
{"material": "amorphous La₀.₉Si₀.₁O₁.₅₅ on GaAs", "family": "amorphous insulators on silicon, germanium and other cubic channels", "design": {"channel": "GaAs", "host": "La", "guest": "Si", "share": 0.1, "nitrogen": 0}, "what": "one periodic stack of amorphous La₀.₉Si₀.₁O₁.₅₅ and GaAs(001), with two interfaces", "formula": "Ga48La42As40O85Si5", "method": "A stack is periodic, with two abrupt interfaces on GaAs(001), and has no native oxide, interlayer, hydrogen or fixed charge. Both of the channel's faces end in Ga. The insulator has just enough extra anions to take the electrons of the faces' cut bonds. The insulator was melted and quenched between the faces by the learned potential PET-MAD, with every mass set to 25 u, under restraints that keep the channel whole, its back bonds free of anions, the anions apart and the film unpolarised. Then r²SCAN relaxed it for up to about eight steps at one k-point, with the channel's inner planes held, and lined up the two sides by the potentials at their atoms. The insulator's edges are medians over 6 cells of the glass alone, which PET-MAD quenched and r²SCAN relaxed. They are from PBE0 with 1/ε∞ of exact exchange, in one snapshot of PET-MAD's zero-point and 300 K vibrations. The channel's edges are HSE06's at r²SCAN's lattice, with the valence edge raised as spin–orbit coupling raises r²SCAN's. The code is our DFT code, but for the channel's lattice and spin–orbit shift and the glass's ε∞, which are VASP's.", "check_against_measurements": {"summary": "This method failed its check, against internal photoemission from one group on 12 channels and photoemission from seven groups on silicon. Between channels, a change in the insulator's conduction edge over the channel's valence edge was 0.68 eV off (root mean square), where 0.5 was allowed and predicting no change gives 0.70. A change of insulator was 0.69 eV off for electrons, against 0.64, and 0.87 for holes, against 0.92. Without silica, both were about twice as far off as predicting no change. Against internal photoemission, the conduction edges of insulators other than silica lay 0.5 eV too low on silicon, on average, and 0.5 eV too high on germanium. Barriers for holes were 0.7 eV too high on average, and Al₂O₃'s and HfO₂'s on silicon 0.9 to 2.3 eV too high. Nine of the alloy channels weren't compared, SiGe among them. The channel's gap, which the barrier for electrons subtracts, is unchecked, as are the density, the permittivity and the bonds.", "properties": {}}, "caveats": ["The potential feels no long-range field, and it sets where the ions near the interface end up, and so the interface's dipole. Melting eight pairs again in r²SCAN moved their mean barriers by up to 0.7 eV, and the standard errors leave that out.", "A stack has a gap if r²SCAN gives it over 0.3 eV at its one k-point. The others are averaged in, and the mean is unsound if they are the majority.", "By our own rule, a cell is partly crystallised if its cations' strongest Bragg peak is over half a perfect crystal's. Glassy ones have 0.15 to 0.4 of it, and some lie between.", "The hybrid's gaps of these glasses can miss those of real films by about 2 eV either way. Silica's is 9.9 eV against a measured 8.9 (Afanas'ev and Stesmans, 2000)."], "against_photoemission": "This very pair wasn't compared. In the check's AlLaO₃ on GaAs, the insulator's conduction edge over the channel's valence edge is 0.48 eV above one group's measured value, and the barrier for holes is 0.13 eV below what follows from that group's gap of the insulator. This design may miss by another amount.", "this_stack": {"electron_barrier_ev": 1.885, "hole_barrier_ev": 2.324, "r2scan_gap_at_one_k_point_ev": 1.891}, "mean_of_all_stacks": {"electron_barrier_ev": 2.08, "hole_barrier_ev": 2.129, "percent_with_a_gap": 100.0}, "partly_crystallised": false, "strongest_bragg_peak_of_the_cations": 0.254, "mean_atom_of_the_channel_faces": {"bonds_to_insulator_anions": 2.0, "bonds_to_insulator_cations": 0.0, "bonds_along_the_face": 0.0, "share_with_under_four_bonds": 0.0}, "largest_force_left_ev_angstrom": 0.134, "quench_ps": 14.1, "structure_from_learned_potential": {"lattice_angstrom": [[11.336, 0.0, 0.0], [0.0, 11.336, 0.0], [0.0, 0.0, 32.87]], "sites_fractional": [["Ga", 0.9876, 0.9821, 0.43], ["Ga", 0.2799, 0.2584, 0.4315], ["Ga", 0.9829, 0.4692, 0.4341], ["Ga", 0.2566, 0.7772, 0.4308], ["Ga", 0.4815, 0.9886, 0.4303], ["Ga", 0.7582, 0.2639, 0.4351], ["Ga", 0.4726, 0.4892, 0.4408], ["Ga", 0.7638, 0.7734, 0.429], ["As", 0.1253, 0.3652, 0.3908], ["As", 0.3813, 0.1266, 0.3865], ["As", 0.1208, 0.875, 0.3855], ["As", 0.372, 0.6274, 0.3928], ["As", 0.6171, 0.3799, 0.394], ["As", 0.8725, 0.1271, 0.3912], ["As", 0.6194, 0.8747, 0.3872], ["As", 0.8773, 0.6221, 0.3915], ["Ga", 0.9989, 0.2473, 0.3457], ["Ga", 0.2495, 0.0008, 0.3442], ["Ga", 0.9973, 0.745, 0.3446], ["Ga", 0.2471, 0.4997, 0.3473], ["Ga", 0.5062, 0.2561, 0.3452], ["Ga", 0.7504, 0.0031, 0.3456], ["Ga", 0.4965, 0.7455, 0.3451], ["Ga", 0.7464, 0.4995, 0.3476], ["As", 0.125, 0.125, 0.3018], ["As", 0.375, 0.375, 0.3018], ["As", 0.125, 0.625, 0.3018], ["As", 0.375, 0.875, 0.3018], ["As", 0.625, 0.125, 0.3018], ["As", 0.875, 0.375, 0.3018], ["As", 0.625, 0.625, 0.3018], ["As", 0.875, 0.875, 0.3018], ["Ga", 0.0, 0.0, 0.2587], ["Ga", 0.25, 0.25, 0.2587], ["Ga", 0.0, 0.5, 0.2587], ["Ga", 0.25, 0.75, 0.2587], ["Ga", 0.5, 0.0, 0.2587], ["Ga", 0.75, 0.25, 0.2587], ["Ga", 0.5, 0.5, 0.2587], ["Ga", 0.75, 0.75, 0.2587], ["As", 0.125, 0.375, 0.2156], ["As", 0.375, 0.125, 0.2156], ["As", 0.125, 0.875, 0.2156], ["As", 0.375, 0.625, 0.2156], ["As", 0.625, 0.375, 0.2156], ["As", 0.875, 0.125, 0.2156], ["As", 0.625, 0.875, 0.2156], ["As", 0.875, 0.625, 0.2156], ["Ga", 0.0, 0.25, 0.1724], ["Ga", 0.25, 0.0, 0.1724], ["Ga", 0.0, 0.75, 0.1724], ["Ga", 0.25, 0.5, 0.1724], ["Ga", 0.5, 0.25, 0.1724], ["Ga", 0.75, 0.0, 0.1724], ["Ga", 0.5, 0.75, 0.1724], ["Ga", 0.75, 0.5, 0.1724], ["As", 0.125, 0.125, 0.1293], ["As", 0.375, 0.375, 0.1293], ["As", 0.125, 0.625, 0.1293], ["As", 0.375, 0.875, 0.1293], ["As", 0.625, 0.125, 0.1293], ["As", 0.875, 0.375, 0.1293], ["As", 0.625, 0.625, 0.1293], ["As", 0.875, 0.875, 0.1293], ["Ga", 0.9968, 0.0005, 0.0849], ["Ga", 0.2471, 0.2537, 0.0857], ["Ga", 0.0016, 0.5005, 0.0849], ["Ga", 0.2524, 0.7477, 0.0847], ["Ga", 0.5059, 0.9952, 0.085], ["Ga", 0.7542, 0.2459, 0.0854], ["Ga", 0.4979, 0.5045, 0.0854], ["Ga", 0.7491, 0.7536, 0.0846], ["As", 0.1258, 0.3793, 0.0395], ["As", 0.378, 0.1236, 0.0451], ["As", 0.1197, 0.8683, 0.0424], ["As", 0.3792, 0.6297, 0.0372], ["As", 0.6343, 0.3821, 0.0448], ["As", 0.8723, 0.1209, 0.0375], ["As", 0.6311, 0.8763, 0.0352], ["As", 0.8807, 0.6333, 0.0421], ["Ga", 0.0204, 0.2317, 0.9981], ["Ga", 0.2307, 0.0135, 0.0061], ["Ga", 0.9857, 0.7635, 0.9937], ["Ga", 0.2721, 0.4829, 0.9952], ["Ga", 0.49, 0.2718, 0.0079], ["Ga", 0.7795, 0.9744, 0.9872], ["Ga", 0.5306, 0.7273, 0.9912], ["Ga", 0.7465, 0.5201, 0.0013], ["La", 0.3654, 0.395, 0.7054], ["O", 0.3732, 0.0853, 0.567], ["La", 0.7602, 0.264, 0.9351], ["O", 0.4736, 0.7854, 0.942], ["La", 0.8009, 0.2914, 0.7412], ["O", 0.2883, 0.9551, 0.9572], ["O", 0.0107, 0.3233, 0.7805], ["O", 0.5508, 0.0039, 0.481], ["O", 0.3664, 0.3307, 0.5506], ["O", 0.3563, 0.3852, 0.457], ["O", 0.6681, 0.9116, 0.8033], ["La", 0.322, 0.2468, 0.615], ["O", 0.8846, 0.8539, 0.5459], ["La", 0.6825, 0.1841, 0.6223], ["O", 0.7736, 0.4541, 0.7845], ["O", 0.1208, 0.7614, 0.5573], ["O", 0.0734, 0.0757, 0.5679], ["Si", 0.8957, 0.05, 0.7035], ["La", 0.4781, 0.4956, 0.5623], ["O", 0.1559, 0.5096, 0.8423], ["O", 0.3827, 0.3698, 0.9829], ["La", 0.9408, 0.6757, 0.6875], ["O", 0.5753, 0.0056, 0.6455], ["O", 0.1022, 0.7848, 0.6571], ["La", 0.4072, 0.1247, 0.8324], ["O", 0.3484, 0.7839, 0.635], ["La", 0.1707, 0.1239, 0.7279], ["O", 0.903, 0.9839, 0.8455], ["O", 0.9132, 0.0956, 0.751], ["O", 0.3262, 0.7333, 0.8641], ["O", 0.8211, 0.4618, 0.9552], ["O", 0.0019, 0.1031, 0.6761], ["O", 0.0949, 0.2814, 0.8733], ["O", 0.7215, 0.6532, 0.6902], ["O", 0.9743, 0.2695, 0.9462], ["O", 0.2647, 0.6016, 0.697], ["O", 0.0557, 0.5209, 0.4807], ["O", 0.2531, 0.1924, 0.4823], ["O", 0.5124, 0.559, 0.49], ["La", 0.8209, 0.3707, 0.5259], ["O", 0.7127, 0.2125, 0.4864], ["O", 0.3182, 0.0333, 0.6908], ["O", 0.5697, 0.1885, 0.8654], ["O", 0.1365, 0.9302, 0.7515], ["La", 0.9461, 0.8036, 0.8913], ["O", 0.5774, 0.8831, 0.7291], ["O", 0.7358, 0.7916, 0.8856], ["O", 0.6398, 0.6174, 0.9733], ["O", 0.8919, 0.8733, 0.9669], ["La", 0.1549, 0.0982, 0.9112], ["O", 0.3437, 0.8144, 0.5373], ["O", 0.3455, 0.1575, 0.9051], ["O", 0.7138, 0.7554, 0.4823], ["La", 0.5176, 0.1932, 0.5226], ["O", 0.8861, 0.9052, 0.7055], ["O", 0.3403, 0.2256, 0.7524], ["O", 0.2552, 0.7062, 0.7688], ["O", 0.194, 0.7339, 0.4829], ["La", 0.7077, 0.0288, 0.8657], ["O", 0.6018, 0.8326, 0.5505], ["Si", 0.2369, 0.7207, 0.5308], ["Si", 0.5471, 0.8852, 0.7776], ["O", 0.7976, 0.3606, 0.6729], ["La", 0.4586, 0.9168, 0.5945], ["La", 0.2228, 0.6183, 0.6255], ["La", 0.513, 0.77, 0.4903], ["La", 0.9692, 0.175, 0.8286], ["O", 0.6315, 0.2234, 0.7671], ["O", 0.4006, 0.3666, 0.8396], ["O", 0.5412, 0.4939, 0.7251], ["La", 0.2033, 0.3313, 0.8129], ["Si", 0.2055, 0.5962, 0.7421], ["O", 0.4956, 0.967, 0.8747], ["La", 0.9683, 0.7141, 0.498], ["La", 0.6304, 0.3546, 0.8297], ["O", 0.3609, 0.8895, 0.4514], ["O", 0.0624, 0.9968, 0.4779], ["O", 0.4429, 0.9831, 0.7815], ["Si", 0.0261, 0.2111, 0.5669], ["O", 0.0517, 0.6999, 0.947], ["O", 0.5007, 0.7561, 0.7925], ["O", 0.6075, 0.5957, 0.6042], ["La", 0.7515, 0.7034, 0.5726], ["La", 0.6977, 0.8645, 0.6729], ["O", 0.0332, 0.5338, 0.6451], ["O", 0.0196, 0.7671, 0.8227], ["La", 0.5041, 0.1087, 0.7167], ["La", 0.8976, 0.8822, 0.781], ["La", 0.2526, 0.7567, 0.9308], ["O", 0.7158, 0.0405, 0.9401], ["O", 0.8495, 0.695, 0.7633], ["La", 0.9662, 0.5581, 0.8051], ["O", 0.5512, 0.2178, 0.9589], ["O", 0.901, 0.2365, 0.591], ["La", 0.6592, 0.6213, 0.7631], ["O", 0.8577, 0.3829, 0.4545], ["O", 0.2386, 0.5213, 0.9415], ["La", 0.6317, 0.4878, 0.6622], ["O", 0.1381, 0.8941, 0.8903], ["O", 0.5788, 0.5713, 0.8392], ["O", 0.2641, 0.4792, 0.763], ["O", 0.7667, 0.0935, 0.6869], ["La", 0.3634, 0.58, 0.8208], ["O", 0.2721, 0.5876, 0.5454], ["O", 0.9125, 0.5737, 0.8763], ["O", 0.1266, 0.2963, 0.589], ["La", 0.4792, 0.0245, 0.9423], ["La", 0.7258, 0.5803, 0.9061], ["La", 0.0113, 0.894, 0.6041], ["O", 0.8055, 0.228, 0.864], ["La", 0.0085, 0.3374, 0.6512], ["La", 0.1981, 0.8695, 0.8186], ["O", 0.0645, 0.5906, 0.7399], ["La", 0.0538, 0.4569, 0.9122], ["O", 0.8571, 0.5728, 0.5348], ["O", 0.6329, 0.4001, 0.902], ["O", 0.8778, 0.8748, 0.4501], ["La", 0.1955, 0.3869, 0.512], ["La", 0.2699, 0.8375, 0.6996], ["O", 0.0111, 0.2714, 0.5224], ["La", 0.4351, 0.3435, 0.9137], ["O", 0.6266, 0.3361, 0.566], ["O", 0.6463, 0.0819, 0.5627], ["O", 0.3719, 0.456, 0.6284], ["O", 0.1988, 0.2879, 0.6757], ["La", 0.747, 0.9768, 0.5116], ["O", 0.1915, 0.0933, 0.8276], ["O", 0.8505, 0.7925, 0.6289], ["O", 0.5111, 0.259, 0.6643], ["La", 0.5385, 0.7737, 0.8688], ["O", 0.1345, 0.124, 0.9822], ["La", 0.2208, 0.0149, 0.5125]]}, "structure_after_r2scan": {"lattice_angstrom": [[11.336, 0.0, 0.0], [0.0, 11.336, 0.0], [0.0, 0.0, 32.87]], "sites_fractional": [["Ga", 0.9884, 0.98, 0.4303], ["Ga", 0.2783, 0.2574, 0.4307], ["Ga", 0.9831, 0.4682, 0.4338], ["Ga", 0.2563, 0.7754, 0.4307], ["Ga", 0.4804, 0.9871, 0.4297], ["Ga", 0.7592, 0.2641, 0.4346], ["Ga", 0.4699, 0.4884, 0.4404], ["Ga", 0.7631, 0.7709, 0.428], ["As", 0.1244, 0.3642, 0.3902], ["As", 0.3808, 0.126, 0.386], ["As", 0.121, 0.8742, 0.3853], ["As", 0.3708, 0.6265, 0.392], ["As", 0.6161, 0.3794, 0.3939], ["As", 0.873, 0.126, 0.3912], ["As", 0.6188, 0.874, 0.3866], ["As", 0.8772, 0.6206, 0.3909], ["Ga", 0.9982, 0.2464, 0.3457], ["Ga", 0.2493, 1.0, 0.3443], ["Ga", 0.9967, 0.7442, 0.3447], ["Ga", 0.2462, 0.4983, 0.3472], ["Ga", 0.5061, 0.2558, 0.3452], ["Ga", 0.7503, 0.0025, 0.3457], ["Ga", 0.4956, 0.7445, 0.3451], ["Ga", 0.7458, 0.4983, 0.3476], ["As", 0.125, 0.125, 0.3018], ["As", 0.375, 0.375, 0.3018], ["As", 0.125, 0.625, 0.3018], ["As", 0.375, 0.875, 0.3018], ["As", 0.625, 0.125, 0.3018], ["As", 0.875, 0.375, 0.3018], ["As", 0.625, 0.625, 0.3018], ["As", 0.875, 0.875, 0.3018], ["Ga", 0.0, 0.0, 0.2587], ["Ga", 0.25, 0.25, 0.2587], ["Ga", 0.0, 0.5, 0.2587], ["Ga", 0.25, 0.75, 0.2587], ["Ga", 0.5, 0.0, 0.2587], ["Ga", 0.75, 0.25, 0.2587], ["Ga", 0.5, 0.5, 0.2587], ["Ga", 0.75, 0.75, 0.2587], ["As", 0.125, 0.375, 0.2156], ["As", 0.375, 0.125, 0.2156], ["As", 0.125, 0.875, 0.2156], ["As", 0.375, 0.625, 0.2156], ["As", 0.625, 0.375, 0.2156], ["As", 0.875, 0.125, 0.2156], ["As", 0.625, 0.875, 0.2156], ["As", 0.875, 0.625, 0.2156], ["Ga", 0.0, 0.25, 0.1724], ["Ga", 0.25, 0.0, 0.1724], ["Ga", 0.0, 0.75, 0.1724], ["Ga", 0.25, 0.5, 0.1724], ["Ga", 0.5, 0.25, 0.1724], ["Ga", 0.75, 0.0, 0.1724], ["Ga", 0.5, 0.75, 0.1724], ["Ga", 0.75, 0.5, 0.1724], ["As", 0.125, 0.125, 0.1293], ["As", 0.375, 0.375, 0.1293], ["As", 0.125, 0.625, 0.1293], ["As", 0.375, 0.875, 0.1293], ["As", 0.625, 0.125, 0.1293], ["As", 0.875, 0.375, 0.1293], ["As", 0.625, 0.625, 0.1293], ["As", 0.875, 0.875, 0.1293], ["Ga", 0.9964, 0.0004, 0.0852], ["Ga", 0.2465, 0.254, 0.086], ["Ga", 0.0018, 0.5003, 0.0853], ["Ga", 0.2523, 0.7479, 0.0849], ["Ga", 0.5059, 0.9948, 0.0853], ["Ga", 0.7542, 0.2454, 0.0858], ["Ga", 0.4976, 0.5049, 0.0855], ["Ga", 0.7491, 0.7537, 0.0846], ["As", 0.1247, 0.379, 0.0401], ["As", 0.3763, 0.1227, 0.0465], ["As", 0.1187, 0.8679, 0.0436], ["As", 0.3787, 0.6306, 0.038], ["As", 0.6348, 0.3819, 0.046], ["As", 0.8708, 0.1195, 0.0386], ["As", 0.6301, 0.8768, 0.0361], ["As", 0.8823, 0.6335, 0.0432], ["Ga", 0.0185, 0.2306, 0.9993], ["Ga", 0.2295, 0.0136, 0.0073], ["Ga", 0.9863, 0.7639, 0.9945], ["Ga", 0.2713, 0.4834, 0.9963], ["Ga", 0.4887, 0.2707, 0.0101], ["Ga", 0.7779, 0.9735, 0.9882], ["Ga", 0.5297, 0.7284, 0.992], ["Ga", 0.7472, 0.5202, 0.003], ["La", 0.3651, 0.3962, 0.7059], ["O", 0.3729, 0.0817, 0.567], ["La", 0.7556, 0.2659, 0.9373], ["O", 0.4742, 0.7834, 0.9425], ["La", 0.787, 0.2911, 0.7422], ["O", 0.2875, 0.9525, 0.9593], ["O", 0.0095, 0.3268, 0.7829], ["O", 0.5501, 0.0049, 0.48], ["O", 0.3668, 0.3288, 0.5502], ["O", 0.3555, 0.383, 0.4558], ["O", 0.6568, 0.91, 0.8055], ["La", 0.3216, 0.2458, 0.6153], ["O", 0.8837, 0.8521, 0.5447], ["La", 0.683, 0.1798, 0.6225], ["O", 0.7693, 0.4523, 0.7873], ["O", 0.1202, 0.7589, 0.5564], ["O", 0.0751, 0.0746, 0.5688], ["Si", 0.8879, 0.0542, 0.7076], ["La", 0.4756, 0.4948, 0.5624], ["O", 0.1514, 0.5093, 0.8448], ["O", 0.382, 0.3701, 0.9861], ["La", 0.942, 0.678, 0.6881], ["O", 0.5794, 0.0006, 0.6437], ["O", 0.101, 0.787, 0.657], ["La", 0.4068, 0.1246, 0.833], ["O", 0.3476, 0.7841, 0.6357], ["La", 0.1715, 0.1274, 0.7292], ["O", 0.8985, 0.9864, 0.8479], ["O", 0.8989, 0.0961, 0.7558], ["O", 0.3253, 0.7358, 0.8647], ["O", 0.8227, 0.4632, 0.9571], ["O", 0.9935, 0.1163, 0.6822], ["O", 0.088, 0.2808, 0.8749], ["O", 0.7212, 0.6504, 0.6906], ["O", 0.9708, 0.2676, 0.9478], ["O", 0.2644, 0.6037, 0.6982], ["O", 0.0565, 0.5197, 0.4799], ["O", 0.2507, 0.1904, 0.481], ["O", 0.5087, 0.5582, 0.4893], ["La", 0.8208, 0.3686, 0.5262], ["O", 0.7135, 0.212, 0.4855], ["O", 0.3175, 0.0351, 0.6909], ["O", 0.563, 0.1906, 0.8703], ["O", 0.1387, 0.9339, 0.7513], ["La", 0.9456, 0.8033, 0.8921], ["O", 0.5734, 0.8854, 0.7299], ["O", 0.7356, 0.7935, 0.887], ["O", 0.6405, 0.6189, 0.9763], ["O", 0.8903, 0.8722, 0.9685], ["La", 0.1491, 0.1001, 0.9119], ["O", 0.3441, 0.8096, 0.537], ["O", 0.3389, 0.1592, 0.9065], ["O", 0.7153, 0.7496, 0.4812], ["La", 0.5193, 0.1925, 0.5226], ["O", 0.8834, 0.9088, 0.7081], ["O", 0.3452, 0.2257, 0.7517], ["O", 0.253, 0.7075, 0.7701], ["O", 0.1953, 0.7289, 0.4823], ["La", 0.7043, 0.0315, 0.8678], ["O", 0.6017, 0.8315, 0.5488], ["Si", 0.2364, 0.7171, 0.5303], ["Si", 0.539, 0.8816, 0.7779], ["O", 0.7976, 0.3579, 0.6729], ["La", 0.4576, 0.9126, 0.5943], ["La", 0.2219, 0.6184, 0.6263], ["La", 0.5131, 0.7677, 0.4897], ["La", 0.9613, 0.1787, 0.8293], ["O", 0.6256, 0.2201, 0.7719], ["O", 0.3967, 0.3671, 0.8417], ["O", 0.5512, 0.4792, 0.7243], ["La", 0.1997, 0.3319, 0.8152], ["Si", 0.2047, 0.5973, 0.7432], ["O", 0.49, 0.9679, 0.8752], ["La", 0.9679, 0.7127, 0.4971], ["La", 0.6265, 0.3561, 0.8327], ["O", 0.3606, 0.888, 0.4507], ["O", 0.0609, 0.9879, 0.4788], ["O", 0.4309, 0.9749, 0.7828], ["Si", 0.0264, 0.2095, 0.5672], ["O", 0.0534, 0.6993, 0.9484], ["O", 0.4983, 0.7493, 0.7913], ["O", 0.6049, 0.5976, 0.6035], ["La", 0.7506, 0.7035, 0.5722], ["La", 0.6976, 0.8634, 0.6743], ["O", 0.0334, 0.5352, 0.6468], ["O", 0.016, 0.7699, 0.8234], ["La", 0.5009, 0.108, 0.7172], ["La", 0.8859, 0.8809, 0.7838], ["La", 0.2536, 0.7586, 0.9308], ["O", 0.7145, 0.041, 0.9416], ["O", 0.8431, 0.6935, 0.7652], ["La", 0.9622, 0.557, 0.8062], ["O", 0.549, 0.216, 0.9615], ["O", 0.9008, 0.2325, 0.5915], ["La", 0.6558, 0.6164, 0.7627], ["O", 0.8576, 0.3829, 0.4537], ["O", 0.2402, 0.5182, 0.9422], ["La", 0.6349, 0.4851, 0.6604], ["O", 0.136, 0.898, 0.891], ["O", 0.5723, 0.5719, 0.8425], ["O", 0.2627, 0.4794, 0.7641], ["O", 0.7583, 0.095, 0.6904], ["La", 0.3587, 0.5797, 0.823], ["O", 0.2696, 0.5841, 0.5457], ["O", 0.9088, 0.5756, 0.878], ["O", 0.1258, 0.2964, 0.5892], ["La", 0.4752, 0.0259, 0.9423], ["La", 0.7228, 0.5828, 0.9086], ["La", 0.0111, 0.8896, 0.602], ["O", 0.7991, 0.2301, 0.866], ["La", 0.0071, 0.3366, 0.6518], ["La", 0.1954, 0.8735, 0.818], ["O", 0.0633, 0.5917, 0.7412], ["La", 0.0511, 0.4581, 0.9138], ["O", 0.8573, 0.5703, 0.5353], ["O", 0.6283, 0.4035, 0.9055], ["O", 0.8758, 0.874, 0.4485], ["La", 0.1945, 0.3855, 0.512], ["La", 0.2683, 0.8398, 0.7002], ["O", 0.0114, 0.2686, 0.5225], ["La", 0.4305, 0.3432, 0.9159], ["O", 0.6276, 0.3372, 0.5656], ["O", 0.6521, 0.0823, 0.5615], ["O", 0.3719, 0.4558, 0.6287], ["O", 0.1996, 0.2875, 0.6761], ["La", 0.7468, 0.9762, 0.5101], ["O", 0.1911, 0.0985, 0.8267], ["O", 0.8487, 0.7946, 0.6288], ["O", 0.5108, 0.2546, 0.6637], ["La", 0.5399, 0.776, 0.8674], ["O", 0.1326, 0.1233, 0.9838], ["La", 0.2231, 0.0137, 0.512]]}, "definitions": "The barrier for holes is the channel's valence edge less the insulator's, and that for electrons is the insulator's conduction edge less the channel's. By our own rule, the glass's valence edge passes over one filled level for every 20 anions, which in oxides usually puts it 0.2 to 0.7 eV under the highest, and with nitrogen can put it further. Its conduction edge passes over up to as many empty levels that are spread over fewer than ten atoms.", "run_times": ["r²SCAN and HSE06 on the channel's crystal in our DFT code (8 atoms): 46 s on 16 vCPUs (Intel Xeon).", "melt, quench and vibrations of the glass with PET-MAD, 6 runs (97 atoms): 786 to 857 s each on 4 vCPUs (Intel Xeon).", "r²SCAN relaxation of the glass in our DFT code, 6 runs (97 atoms): 129 to 767 s each on 16 vCPUs (AMD EPYC, Intel Xeon).", "levels of the glass in our DFT code, once with HSE06 and twice with dielectric-dependent PBE0, 6 runs (97 atoms): 252 to 488 s each on 16 vCPUs (AMD EPYC, Intel Xeon).", "melt and quench of the insulator on the channel with PET-MAD, 10 runs (220 atoms): 1,036 to 1,481 s each on 16 vCPUs (AMD EPYC).", "r²SCAN relaxation of the stack in our DFT code, 10 runs (220 atoms): 282 to 571 s each on 16 vCPUs (AMD EPYC, Intel Xeon)."]}